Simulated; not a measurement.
{"formula": "SrScIn", "space_group": "P6_3/mmc", "property": "optical response and colour of a metal", "method": {"name": "r²SCAN", "program": "dft", "known_error": "In our tests on 21 metals, its reflectance near 633 nm missed the measured one by 4 percentage points in the median, but by 19 to 28 in copper, TiN and AuAl₂, and in an earlier test by 38 in VN."}, "notes": ["The spectrum is that of independent particles, without local fields or spin–orbit coupling. The free electrons' damping isn't calculated, but taken as 0.1 eV. The transitions between bands are smeared by 0.1 eV, and their lifetimes, which would smooth peaks and dips, are left out.", "A reflectance is a flat surface's at normal incidence, and the colour is that of its mirror reflection in daylight. They and ε are means over polarisations. The film is free-standing and has that mean ε, and the sunlight is AM1.5G. The sphere is far smaller than the wavelength, and a value for a range is a mean over photon energy. The dip is the lowest clear local minimum from 390 to 750 nm, and its place is only rough."], "caution": "Some of these results are doubtful; see the notes after them.", "structure": {"cell": {"a": 5.275, "c": 7.472}, "sites": [["Sr", "2a", 0, 0, 0], ["Sc", "2c", "1/3", "2/3", 0.25], ["In", "2d", "1/3", "2/3", 0.75]], "relaxed_in": "r²SCAN", "starting_structure": "a guess, made by putting other elements into a known structure and scaling its cell"}, "values": {"unscreened_plasma_energy_of_free_electrons_eV": null, "polarisation_of_plasmon_and_onset": "none, as they are those of the mean ε", "lowest_plasmon_eV": null, "interband_onset_eV": null, "reflectance_percent": {"450 nm": 44, "550 nm": 51, "633 nm": 57, "650 nm": 56}, "permittivity_at_633_nm": {"ε1": -4.9, "ε2": 15}, "dip_in_reflectance": {"wavelength_nm": 480, "reflectance_percent": 38}, "interband_ε2": {"0.5 eV": 22, "0.75 eV": 36, "1 eV": 37, "1.25 eV": 41, "1.5 eV": 25, "2 eV": 14, "3 eV": 13, "5 eV": 7.6}, "plasmonic_quality_−ε1/ε2_at_633_nm": 0.32, "colour_CIELAB": {"L*": 76, "a*": 7, "b*": 7, "C*": 10}, "sunlight_absorbed_by_an_opaque_piece_percent": 44, "daylight_through_a_10_nm_film_percent": 38, "width_of_hyperbolic_range_eV": 0.0, "absorption_of_a_small_sphere_in_water_um2_per_um3": {"400 to 700 nm": 22, "700 to 1350 nm": 5.1}, "mean_interband_ε2_from_800_to_2500_nm": 34}, "ground_state": {"method": "r²SCAN", "program": "dft", "energy_above_hull_meV_per_atom": 156, "magnetic_order": "none"}, "notes_on_the_results": {"notes": ["In this method it is a semimetal, whose few free carriers depend on how the Fermi level is smeared. Their plasma energy comes out about 1.5 eV, which is too rough to count as a value, and the plasmon gets none either.", "Up to 8 eV, the mean ε₂ of the transitions between bands has local peaks of 40 at 1.2 eV, 13 at 2.9 eV, 5.5 at 4.0 eV and 8.1 at 5.2 eV. It is already over 1 at 0.3 eV, the lowest energy that is looked at, so no onset is given.", "At 633 nm, depending on the polarisation, it reflects 54% across c and 62% along c, a contrast of 8 points.", "Between 0.5 and 5 eV, a small sphere of it in water absorbs with its most prominent peak at 3.48 eV, where its cross-section for each volume is 81 μm² per μm³ and ε is −4.1 + 3.2i for the polarisation that absorbs most. The sphere's plasmon needs ε₁ near −3.5 and a small ε₂.", "From 3.56 eV to 4.53 eV, ε₁ is negative for one polarisation and positive for another, and that is the widest of several such stretches. But to count as hyperbolic it has to be larger in size than ε₂ in both, and no such range is 0.05 eV wide. Within that stretch it comes nearest at 3.72 eV, where ε is 1.5 + 5.1i across c and −2.1 + 3.9i along c."]}, "run_times": {"this_property": ["r²SCAN single point with independent-particle optics (6 atoms, 384 k-points, 104 bands, k·p interpolation between the k-points): 36 s on 4 vCPUs (AMD EPYC)."]}}